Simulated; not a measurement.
{"step": "SiN(CH3)2* + H* → HN(CH3)2* + Si*", "face": "tetragonal MoSi₂(112)", "about": "Part of a network of reactions for the thermal atomic layer deposition of MoSi2 on itself. The slab was cut from the crystal at rev-vdW-DF2's lattice (a = 3.215, c = 7.867 Å), and is 8.3 Å thick, with its lowest 57% of atoms held and Si outermost. In rev-vdW-DF2 it had the lowest surface energy of 19 endings of 9 low-index faces that aren't polar, each in its smallest cell, at chemical potentials midway between those of the film's equilibria with its two neighbouring solids. In rev-vdW-DF2's tests of this slab with Cl, CO and an adatom, a finer k-mesh than the energies' moved an energy of adsorption by up to 0.02 eV (1.8%), a wider cell (where the site was the same) by 0.03 eV (2.3%), and more held layers by 0.09 eV (7.4%), where the percentages are of those energies' mean size. Its outer atoms shift off their symmetric places, in patterns that lie within 0.02 eV a cell of one another. The film is taken to be this form of the crystal, though it may grow in another, or be amorphous.", "method": "Plane-wave PAW DFT in our DFT code. rev-vdW-DF2 made the structures and vibrations, from starts that learned potentials proposed, and r²SCAN+rVV10, optB88-vdW and RPBE are single points on those structures. optB88-vdW is close kin to rev-vdW-DF2, so their agreement shows little, and RPBE has no dispersion, so it binds large fragments too weakly. A star marks what is adsorbed. Each fragment is alone in its cell on a clean face, where a film that grows is crowded and rough. Energies are electronic, with no zero-point energy unless they say so. The slab is Mo24Si60, with its lowest 48 atoms held, in a cell of 1.24 nm² by 27.5 Å, with a dipole correction. Its k-mesh is 2×2 shifted for structures and 3×3 for energies, which are extrapolated from a Gaussian smearing of 0.2 eV. Each energy had a search for lower electronic states. rev-vdW-DF2's also tested for a magnet, and the other methods have spin only where it found one. Wavenumbers are with the slab held still, so by the reduced mass the stretch of a bond to one of its atoms is too low, by up to about half where that atom is much the lighter. Reactants and products are each at their lowest found, and apart, from runs that aren't among those timed here. Atoms count as bonded within 1.22 times the sum of their covalent radii plus 0.1 Å, and hollows of different stacking aren't told apart.", "search": "The learned potential PET-MAD began 18 scans and 40 guesses with the bonds half made, and refined the lowest. Another learned potential climbed from 32 copies of the lowest tops. DFT tried 2 of the lowest paths, and a lower one may exist. Moves between sites and conformers are taken to be faster than the step. One calculator jumped between all these structures, which is the likely cause of any warning on its trajectory's energy.", "known_errors": ["Against 15 barriers of small molecules on Ru, Rh, Ir and NiAl, derived from measurements (three are those of functionals that match molecular beams, one of them RPBE), the mean absolute error was 0.41 eV (46% of the mean size) in rev-vdW-DF2, 0.50 (55%) in r²SCAN+rVV10, 0.35 (39%) in optB88-vdW and 0.16 (18%) in RPBE. On average rev-vdW-DF2 put the 7 from the gas 0.56 eV (77%) too low, the 5 splittings on the surface 0.29 eV (31%) too low and the 3 recombinations 0.28 eV (22%) too high. In rev-vdW-DF2, 29 differences between them of over 0.2 eV (0.87 on average) were 58% off, and 86% had the right sign. So rev-vdW-DF2 missed our pass mark (0.2 eV and 25%, with differences under 50% off and 85% right in sign). RPBE met it. Trends between faces are barely tested. No measured case had a halogen, a precursor or a large ligand, or was on Mo or a silicide.", "A random 162 steps were searched again on PET-MAD alone, about three times as hard and from another seed. In rev-vdW-DF2 its top was over 0.1 eV lower (about 14% of a typical barrier) in 24, and that much higher in 11. Only 10 of the lower ones were converged saddles that lead to the products, and those were at most 0.5 eV lower.", "As a test of the program alone, VASP made r²SCAN+rVV10 single points on the same structures for 1099 steps of smaller fragments without spin. Its barriers differed from our DFT code's by a mean 0.004 eV (0.6% of their mean size), and by at most 0.03."], "outcome": "The top is a saddle that was converged on DFT's forces, with a negative curvature along its mode. DFT relaxations from its two sides gave the structures before and after it. Those could stop at 0.05 eV/Å, so either may be a shelf and no true minimum. It's the highest point of a path of several stages, not all of which DFT followed.", "top_above_the_reactants_eV": {"rev-vdW-DF2": 1.09, "r²SCAN+rVV10": 1.07, "optB88-vdW": 1.2, "RPBE": 1.0, "range": "0.20 eV, 18% of their mean size (0.13 eV without RPBE)"}, "reaction_energy_eV": {"rev-vdW-DF2": -0.07, "r²SCAN+rVV10": -0.14, "optB88-vdW": 0.01, "RPBE": -0.2, "range": "0.21 eV, 200% of their mean size (0.15 eV without RPBE)", "signs": "too near zero to tell"}, "rates": {"about": "By transition-state theory, at kT/h over the highest in free energy of the top and the two sides, with no tunnelling, diffusion or count of equivalent paths. Where two fragments meet, a constant is per site, and is to be multiplied by both coverages. The adsorbate's atoms vibrate harmonically on a rigid slab, with imaginary modes and those under 50 cm⁻¹ raised to that, which understates the entropy of what is loosely bound.", "°C": [200, 300, 400], "forward": {"rev-vdW-DF2_zero_point_change_to_the_top_eV": -0.05, "rev-vdW-DF2_prefactor_over_the_top_at_300_°C_per_s": "1.6e+13", "log10_rate_constant_per_s": {"rev-vdW-DF2": [2.1, 4.1, 5.4], "r²SCAN+rVV10": [2.3, 4.2, 5.6], "optB88-vdW": [0.9, 3.1, 4.6], "RPBE": [3.0, 4.8, 6.1], "range": [2.1, 1.7, 1.5], "range_without_RPBE": [1.4, 1.1, 1.0]}}, "backward": {"rev-vdW-DF2_zero_point_change_to_the_top_eV": -0.19, "rev-vdW-DF2_prefactor_over_the_top_at_300_°C_per_s": "2.7e+12", "log10_rate_constant_per_s": {"rev-vdW-DF2": [2.0, 3.9, 5.2], "r²SCAN+rVV10": [1.5, 3.4, 4.8], "optB88-vdW": [1.8, 3.7, 5.1], "RPBE": [1.6, 3.5, 4.9], "range": [0.5, 0.5, 0.4], "range_without_RPBE": [0.5, 0.5, 0.4]}}}, "in_rev-vdW-DF2": {"apart": {"SiN(CH3)2*": "N to 1 Si; Si to 1 Mo and 2 Si", "H*": "H to 1 Si", "HN(CH3)2*": "N to 1 Si", "Si*": "Si to 1 Mo and 4 Si"}, "along_the_path": {"before": {"eV_against_the_top_on_the_structures_mesh": -1.0, "parting_N5–Si10_Å": 1.73, "forming_N5–H11_Å": 2.96, "bonded": "Si to 1 Mo and 4 Si; H to 1 Si"}, "top": {"eV_against_the_top_on_the_structures_mesh": 0.0, "parting_N5–Si10_Å": 1.84, "forming_N5–H11_Å": 1.4, "bonded": "Si to 1 Mo and 4 Si; H to 1 Si"}, "after": {"eV_against_the_top_on_the_structures_mesh": -0.38, "parting_N5–Si10_Å": 1.99, "forming_N5–H11_Å": 1.04, "bonded": "Si to 2 Mo and 4 Si"}}, "at_the_top": {"bonds_to_the_slab_Å": {"Si10–Si(s)": [2.39, 2.47, 2.51, 2.54], "Si10–Mo(s)": [2.7], "H11–Si(s)": [1.78]}, "own_bonds_Å": {"C1–N5": 1.47, "N5–C6": 1.48, "N5–Si10": 1.84}, "bader_charge_e": 0.03, "bader_charges_e": {"C1": 0.3, "N5": -1.28, "C6": 0.3, "Si10": 0.5}, "work_function_eV": {"clean": 4.58, "with_it": 3.84}, "d_band_centre_of_the_bonded_atoms_when_clean_eV": -0.28, "largest_move_of_a_slab_atom_Å": 0.63, "wavenumbers_cm-1": "1263i 76 95 110 159 166 197 199 234 317 376 409 598 892 994 1020 1094 1097 1152 1208 1225 1383 1411 1419 1430 1437 1449 2924 2926 2990 2993 3013 3014", "structure_Å": "C1 0.00 0.00 2.91; H2 0.96 -0.36 3.30; H3 -0.65 0.27 3.75; H4 0.17 0.89 2.29; N5 -0.66 -1.04 2.10; C6 -1.10 -2.19 2.92; H7 -1.57 -2.95 2.29; H8 -0.25 -2.64 3.45; H9 -1.84 -1.83 3.66; Si10 0.05 -1.41 0.44; H11 -1.83 -0.48 1.60; Si(s) -0.26 -1.16 -1.91; Mo(s) 2.18 -1.96 -1.13; Si(s) -1.85 -2.82 -0.50; Si(s) 1.41 0.46 -0.41; Si(s) 0.82 -3.78 0.12; Si(s) -2.85 -0.05 0.20"}}, "run_times": ["a search for a fragment's poses with the learned potential PET-MAD (94 atoms): 700 s on 16 vCPUs (AMD EPYC).", "a search for a step's saddles with the learned potential PET-MAD (95 atoms): 2,302 s on 16 vCPUs (AMD EPYC).", "rev-vdW-DF2 search for a saddle and its ends in our DFT code, with the learned potential PET-MAD choosing the steps (95 atoms): 986 s on 16 vCPUs (AMD EPYC).", "rev-vdW-DF2 relaxation of a slab in our DFT code (84 atoms): 23 s on 16 vCPUs (AMD EPYC).", "rev-vdW-DF2 single point on a slab in our DFT code, with a search for lower electronic states, 3 runs (84 to 95 atoms): 18 to 324 s each on 16 vCPUs (AMD EPYC).", "r²SCAN+rVV10 single point on a slab in our DFT code, with a search for lower electronic states, 2 runs (84 to 95 atoms): 123 to 175 s each on 16 vCPUs (AMD EPYC).", "optB88-vdW single point on a slab in our DFT code, with a search for lower electronic states, 2 runs (84 to 95 atoms): 34 to 71 s each on 16 vCPUs (AMD EPYC).", "RPBE single point on a slab in our DFT code, with a search for lower electronic states, 2 runs (84 to 95 atoms): 23 to 52 s each on 16 vCPUs (AMD EPYC).", "searches for saddles and their ends with a learned potential, and not DFT (95 atoms): 17 s on one shared H100.", "rev-vdW-DF2 force constants of an adsorbate by finite differences in our DFT code, 2 runs (95 atoms): 573 to 740 s each on 16 vCPUs (AMD EPYC, Intel Xeon)."]}